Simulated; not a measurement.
{"step": "CH3N(C)CH2* → CH3NC* + CH2*", "face": "Mo(110)", "about": "Part of a network of reactions for the thermal atomic layer deposition of Mo on itself. The slab was cut from the crystal at rev-vdW-DF2's lattice (a = 3.149 Å), and is 6.7 Å thick, with its lowest 50% of atoms held. In rev-vdW-DF2's tests of this slab with Cl, CO and an adatom, a finer k-mesh than the energies' moved an energy of adsorption by up to 0.03 eV (1.5%), a wider cell (where the site was the same) by 0.02 eV (0.8%), and more held layers by 0.02 eV (0.9%), where the percentages are of those energies' mean size. ", "method": "Plane-wave PAW DFT in our DFT code. rev-vdW-DF2 made the structures and vibrations, from starts that learned potentials proposed, and r²SCAN+rVV10, optB88-vdW and RPBE are single points on those structures. optB88-vdW is close kin to rev-vdW-DF2, so their agreement shows little, and RPBE has no dispersion, so it binds large fragments too weakly. A star marks what is adsorbed. Each fragment is alone in its cell on a clean face, where a film that grows is crowded and rough. Energies are electronic, with no zero-point energy unless they say so. The slab is Mo64, with its lowest 32 atoms held, in a cell of 1.12 nm² by 25 Å, with a dipole correction. Its k-mesh is 2×2 shifted for structures and 3×3 for energies, which are extrapolated from a Gaussian smearing of 0.2 eV. Each energy had a search for lower electronic states. rev-vdW-DF2's also tested for a magnet, and the other methods have spin only where it found one. Wavenumbers are with the slab held still, so by the reduced mass the stretch of a bond to one of its atoms is too low, by up to about half where that atom is much the lighter. Reactants and products are each at their lowest found, and apart, from runs that aren't among those timed here. Atoms count as bonded within 1.22 times the sum of their covalent radii plus 0.1 Å, and hollows of different stacking aren't told apart.", "search": "The learned potential PET-MAD began 18 scans and 40 guesses with the bonds half made, and refined the lowest, which it also tried at 24 other places. Another learned potential climbed from 32 copies of the lowest tops. DFT tried 3 of the lowest paths, and a lower one may exist. Moves between sites and conformers are taken to be faster than the step. One calculator jumped between all these structures, which is the likely cause of any warning on its trajectory's energy.", "known_errors": ["Against 15 barriers of small molecules on Ru, Rh, Ir and NiAl, derived from measurements (three are those of functionals that match molecular beams, one of them RPBE), the mean absolute error was 0.41 eV (46% of the mean size) in rev-vdW-DF2, 0.50 (55%) in r²SCAN+rVV10, 0.35 (39%) in optB88-vdW and 0.16 (18%) in RPBE. On average rev-vdW-DF2 put the 7 from the gas 0.56 eV (77%) too low, the 5 splittings on the surface 0.29 eV (31%) too low and the 3 recombinations 0.28 eV (22%) too high. In rev-vdW-DF2, 29 differences between them of over 0.2 eV (0.87 on average) were 58% off, and 86% had the right sign. So rev-vdW-DF2 missed our pass mark (0.2 eV and 25%, with differences under 50% off and 85% right in sign). RPBE met it. Trends between faces are barely tested. No measured case had a halogen, a precursor or a large ligand, or was on Mo or a silicide.", "A random 162 steps were searched again on PET-MAD alone, about three times as hard and from another seed. In rev-vdW-DF2 its top was over 0.1 eV lower (about 14% of a typical barrier) in 24, and that much higher in 11. Only 10 of the lower ones were converged saddles that lead to the products, and those were at most 0.5 eV lower.", "As a test of the program alone, VASP made r²SCAN+rVV10 single points on the same structures for 1099 steps of smaller fragments without spin. Its barriers differed from our DFT code's by a mean 0.004 eV (0.6% of their mean size), and by at most 0.03."], "outcome": "The top is a saddle that was converged on DFT's forces, with a negative curvature along its mode. DFT relaxations from its two sides gave the structures before and after it. Those could stop at 0.05 eV/Å, so either may be a shelf and no true minimum.", "top_above_the_reactants_eV": {"rev-vdW-DF2": 0.59, "r²SCAN+rVV10": 0.63, "optB88-vdW": 0.59, "RPBE": 0.6, "range": "0.04 eV, 7% of their mean size (0.04 eV without RPBE)"}, "reaction_energy_eV": {"rev-vdW-DF2": -0.9, "r²SCAN+rVV10": -1.07, "optB88-vdW": -0.89, "RPBE": -0.89, "range": "0.18 eV, 19% of their mean size (0.18 eV without RPBE)", "signs": "agree"}, "rates": {"about": "By transition-state theory, at kT/h over the highest in free energy of the top and the two sides, with no tunnelling, diffusion or count of equivalent paths. Where two fragments meet, a constant is per site, and is to be multiplied by both coverages. The adsorbate's atoms vibrate harmonically on a rigid slab, with imaginary modes and those under 50 cm⁻¹ raised to that, which understates the entropy of what is loosely bound.", "°C": [200, 300, 400], "forward": {"rev-vdW-DF2_zero_point_change_to_the_top_eV": -0.12, "rev-vdW-DF2_prefactor_over_the_top_at_300_°C_per_s": "1.8e+13", "log10_rate_constant_per_s": {"rev-vdW-DF2": [8.1, 9.1, 9.8], "r²SCAN+rVV10": [7.7, 8.8, 9.5], "optB88-vdW": [8.1, 9.1, 9.8], "RPBE": [8.0, 9.0, 9.7], "range": [0.4, 0.3, 0.3], "range_without_RPBE": [0.4, 0.3, 0.3]}}, "backward": {"rev-vdW-DF2_zero_point_change_to_the_top_eV": 0.04, "rev-vdW-DF2_prefactor_over_the_top_at_300_°C_per_s": "9.7e+11", "log10_rate_constant_per_s": {"rev-vdW-DF2": [-4.3, -1.4, 0.5], "r²SCAN+rVV10": [-6.5, -3.3, -1.1], "optB88-vdW": [-4.3, -1.5, 0.5], "RPBE": [-4.3, -1.5, 0.5], "range": [2.2, 1.9, 1.6], "range_without_RPBE": [2.2, 1.9, 1.6]}}}, "in_rev-vdW-DF2": {"apart": {"CH3N(C)CH2*": "C to 3 Mo; N to 1 Mo; C to 2 Mo; H to 1 Mo", "CH2*": "C to 3 Mo; H to 1 Mo", "CH3NC*": "C to 3 Mo; N to 3 Mo"}, "along_the_path": {"before": {"eV_against_the_top_on_the_structures_mesh": -0.59, "parting_N2–C3_Å": 1.45, "bonded": "C to 3 Mo; N to 1 Mo; C to 2 Mo; H to 1 Mo"}, "top": {"eV_against_the_top_on_the_structures_mesh": 0.0, "parting_N2–C3_Å": 1.93, "bonded": "C to 3 Mo (×2); N to 1 Mo; H to 1 Mo"}, "after": {"eV_against_the_top_on_the_structures_mesh": -1.32, "parting_N2–C3_Å": 3.46, "bonded": "C to 3 Mo; N to 2 Mo; C to 4 Mo; H to 1 Mo"}}, "at_the_top": {"bonds_to_the_slab_Å": {"C1–Mo(s)": [2.04, 2.2, 2.22], "N2–Mo(s)": [2.11], "C3–Mo(s)": [2.25, 2.27, 2.39], "H4–Mo(s)": [2.09]}, "own_bonds_Å": {"C1–N2": 1.35, "C3–H4": 1.14, "C3–H5": 1.11, "N2–C6": 1.45, "C6–H7": 1.1, "C6–H8": 1.1, "C6–H9": 1.1}, "bader_charge_e": -1.36, "bader_charges_e": {"C1": -0.29, "N2": -1.07, "C3": -0.52, "H4": 0.02, "H5": 0.06, "C6": 0.35, "H7": 0.03, "H8": 0.03, "H9": 0.03}, "work_function_eV": {"clean": 4.84, "with_it": 4.23}, "d_band_centre_of_the_bonded_atoms_when_clean_eV": -0.21, "largest_move_of_a_slab_atom_Å": 0.13, "wavenumbers_cm-1": "479i 104 150 182 248 277 341 361 398 447 523 569 766 864 927 1065 1115 1274 1305 1392 1418 1429 2574 2911 2923 2977 3021", "structure_Å": "C1 0.00 0.00 1.42; N2 0.96 0.67 2.09; C3 2.69 -0.05 1.63; H4 2.41 -1.07 2.04; H5 3.34 0.43 2.39; C6 0.83 1.49 3.28; H7 1.77 2.03 3.44; H8 0.61 0.86 4.16; H9 0.02 2.22 3.14; Mo(s) -0.33 -1.54 0.11; Mo(s) -1.38 1.03 0.05; Mo(s) 1.45 1.00 0.07; Mo(s) 2.46 -1.64 0.03; Mo(s) 4.19 0.94 0.06"}}, "run_times": ["a search for a fragment's poses with the learned potential PET-MAD (73 atoms): 226 s on 16 vCPUs (AMD EPYC).", "a search for a step's saddles with the learned potential PET-MAD (73 atoms): 424 s on 16 vCPUs (Intel Xeon).", "rev-vdW-DF2 search for a saddle and its ends in our DFT code, with the learned potential PET-MAD choosing the steps (73 atoms): 1,475 s on 16 vCPUs (Intel Xeon).", "rev-vdW-DF2 relaxation of a slab in our DFT code (64 atoms): 29 s on 16 vCPUs (AMD EPYC).", "rev-vdW-DF2 single point on a slab in our DFT code, with a search for lower electronic states, 3 runs (64 to 73 atoms): 20 to 281 s each on 16 vCPUs (AMD EPYC).", "r²SCAN+rVV10 single point on a slab in our DFT code, with a search for lower electronic states, 2 runs (64 to 73 atoms): 166 to 179 s each on 16 vCPUs (AMD EPYC).", "optB88-vdW single point on a slab in our DFT code, with a search for lower electronic states, 2 runs (64 to 73 atoms): 41 to 45 s each on 16 vCPUs (AMD EPYC).", "RPBE single point on a slab in our DFT code, with a search for lower electronic states, 2 runs (64 to 73 atoms): 45 to 59 s each on 16 vCPUs (AMD EPYC).", "searches for saddles and their ends with a learned potential, and not DFT (73 atoms): 14 s on one shared H100.", "rev-vdW-DF2 force constants of an adsorbate by finite differences in our DFT code, 2 runs (73 atoms): 349 to 854 s each on 16 vCPUs (AMD EPYC, Intel Xeon)."]}